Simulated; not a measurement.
{"formula": "LiAl3", "space_group": "Pm-3m", "property": "the elastic constants, and the bulk, shear and Young's moduli", "method": {"name": "small strains, starting from the crystal as relaxed in LAK", "program": "VASP 6.6.1", "run_in": "LAK", "as_run": ["VASP strained the relaxed crystal, in LAK."], "in_general": "The cell is strained slightly along each independent direction, its atoms are relaxed, and the elastic constants are read from the stresses, in the ground state's own method and magnetic order. The moduli are Hill's means for a dense polycrystal at 0 K. They say how a perfect crystal gives at first, and nothing of when it yields or breaks. Our DFT code, VASP or ABINIT gives the forces and stresses, and our own scripts fit the constants to them. Outside our DFT code they also relax the atoms, and they correct VASP's stress for its cutoff."}, "notes": ["VASP strained the relaxed crystal, in LAK."], "values": {"bulk_modulus_in_GPa": 77, "shear_modulus_in_GPa": 55, "Young's_modulus_in_GPa": 133}, "structure": {"cell": {"a": 3.985}, "sites": [["Li", "1a", 0, 0, 0], ["Al", "3c", 0, 0.5, 0.5]], "relaxed_in": "LAK", "starting_structure": "a calculated one from the Materials Project"}, "notes_on_the_results": {"notes": ["Elastic constants in GPa (atoms relaxed under strains of about 2%): C₁₁ = 162, C₁₂ = 34.9, C₄₄ = 49.9.", "A polycrystal, by Hill's mean: bulk modulus 77.2 GPa, shear modulus 54.9 GPa, Young's modulus 133 GPa, Poisson's ratio 0.21."]}, "run_times": {"this_calculation": ["The learned potential PET-OMat, finite-difference Hessian to precondition DFT's relaxation, 2 runs (4 atoms): 1 s each on 4 vCPUs (AMD EPYC).", "VASP, LAK relaxation in a fixed cell for the elastic constants, 2 runs (4 atoms, 19×19×19 k-mesh, 1 step): 1.7 to 2.3 min each on 16 vCPUs.", "Together these used 65 vCPU-minutes."]}}